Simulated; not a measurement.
{"formula": "SrMg2Ni", "space_group": "Cmcm", "property": "relaxed structure and formation energy", "method": {"name": "r²SCAN", "program": "dft", "known_error": "On alloys and other crystals with few anions or none in our tests, it missed measured formation enthalpies by 0.05 eV per atom and volumes by 1.5% on average. Its competing phases and elements may have used any of our builds. Put on one zero, their energies agreed within 0.13 meV per atom in nine of ten, but about one magnetic run in fifty ended in another state."}, "notes": ["A learned potential took the relaxation's first steps, and DFT finished it. No distortion of lower symmetry was looked for, except any that an order of spins or orbitals brings, so the crystal may be unstable against one.", "The hull is built from a list of measured and predicted phases of these elements, in the same method. Most of those were relaxed by a learned potential and then loosely by DFT, which in a few left the potential's cell as it was.", "In our tests the cohesive energies of 22 transition metals missed by 0.4 eV per atom on average, and a compound carries its elements' errors in proportion.", "The states at the Fermi level are averaged over about 0.1 eV.", "Our list of phases has no other structure of this formula, so none was compared."], "values": {"formation_energy_eV_per_atom": -0.055, "energy_above_hull_meV_per_atom": 70, "cohesive_energy_eV_per_atom": 2.52, "band_gap_eV": 0.0, "states_at_fermi_level_per_eV_per_atom": 0.65, "unenhanced_sommerfeld_coefficient_mJ_per_K2_per_mol_of_atoms": 1.54, "density_g_per_cm3": 3.34, "volume_Å3_per_atom": 24.23, "magnetic_order": "none", "dimensions_of_bonding": 3, "is_polar": false, "nearest_neighbours_Å": {"Mg–Ni": 2.7, "Sr–Ni": 3.17}, "neighbours": {"Sr": "3 Ni (1 at 3.17 and 2 at 3.25 Å) and 10 Mg (2 at 3.48, 4 at 3.57 and 4 at 3.61 Å)", "Mg": "3 Ni (2 at 2.70 and 1 at 2.75 Å), 3 Mg (2 at 2.96 and 1 at 3.02 Å) and 5 Sr (1 at 3.48, 2 at 3.57 and 2 at 3.61 Å)", "Ni": "6 Mg (4 at 2.70 and 2 at 2.75 Å) and 3 Sr (1 at 3.17 and 2 at 3.25 Å)"}, "lowest_mixture_of_other_formulas": [{"formula": "SrMg2", "space_group": "P6_3/mmc", "share_of_atoms": 0.562, "formation_energy_eV_per_atom": -0.111, "structure_is_from": "the Materials Project"}, {"formula": "MgNi2", "space_group": "P6_3/mmc", "share_of_atoms": 0.375, "formation_energy_eV_per_atom": -0.167, "structure_is_from": "the Materials Project"}, {"formula": "Sr", "share_of_atoms": 0.062}], "energy_above_that_mixture_meV_per_atom": 70}, "structure": {"cell": {"a": 4.27, "b": 11.246, "c": 8.072}, "sites": [["Sr", "4c", 0, 0.0501, 0.25], ["Mg", "8f", 0, 0.3293, 0.0627], ["Ni", "4c", 0, 0.7684, 0.25]], "relaxed_in": "r²SCAN", "before_relaxation": {"source": "a calculated one from the Alexandria database", "space_group": "Cmcm", "cell": {"a": 4.278, "b": 11.227, "c": 8.088}, "sites": [["Sr", "4c", 0, 0.0519, 0.25], ["Mg", "8f", 0, 0.3331, 0.0614], ["Ni", "4c", 0, 0.769, 0.25]]}}, "notes_on_the_results": {"notes": ["The formation energy is relative to fcc Sr (ferromagnetic in r²SCAN, unlike the real metal; the moments lower that metal by about 8 meV per Sr atom), hcp Mg and ferromagnetic fcc Ni.", "The relaxed crystal is itself among the listed phases, one built by analogy with a form of SrMg₂Pd.", "No lower state came from starting with parallel or opposed spins."]}, "run_times": {"relaxation_and_ground_state": ["The learned potential PET-OMat, first guess at the structure, which DFT may not use (8 atoms): 9 s on 4 vCPUs (AMD EPYC).", "r²SCAN single point, 7 runs (8 atoms): from 14 s (192 k-points, light settings) to 58 s (192 k-points, spin-polarised, light settings) on 4 vCPUs (Intel Xeon), summing to 4.0 min.", "r²SCAN single point, 4 runs (16 atoms, 96 k-points, spin-polarised, light settings): 13 to 22 s each on 16 vCPUs (Intel Xeon), summing to 71 s.", "r²SCAN relaxation (8 atoms, 240 k-points, 5 steps): 18 s on 16 vCPUs (Intel Xeon).", "r²SCAN single point with band energies (8 atoms, 240 k-points, bands at 193 k-points): 8 s on 16 vCPUs (AMD EPYC).", "Together these used 42 vCPU-minutes."]}}